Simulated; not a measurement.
{"formula": "RbBa2P5O15", "space_group": "Pc", "property": "relaxed structure and ground state", "method": {"name": "r²SCAN", "program": "ABINIT 10.8.3", "in_general": "The crystal is relaxed with density functional theory in ABINIT, a plane-wave PAW code, using r²SCAN, a meta-GGA functional, with spin. DFT starts from a learned potential's guess (PET-MAD or PET-OMat) where that lies near the starting structure, and from the starting structure too where the guess goes far. A few collinear magnetic orders are tried wherever a moment survives, and the relaxation keeps the starting symmetry unless such an order lowers it. All this is at 0 K, for perfectly ordered crystals, without zero-point energy, spin–orbit coupling, a Hubbard U or long-range dispersion forces. ABINIT's PAW files are the JTH set, which was made with PBE.", "caveats": ["With this program's PAW files, the formation energies of some oxides, nitrides and fluorides lay 0.04 to 0.07 eV per atom from another program's in tests."]}, "values": {"volume_Å3_per_atom": 15.27, "density_g_per_cm3": 3.57, "formation_energy_eV_per_atom": -2.629, "band_gap_eV": 5.94, "least_direct_gap_eV": 5.98, "magnetic_order": "none"}, "structure": {"cell": {"a": 8.735, "b": 7.351, "c": 13.969, "beta": 128.47}, "sites": [["Rb", "2a", 0, 0.1416, -0.0002], ["Ba", "2a", 0.1833, 0.3403, 0.3785], ["Ba", "2a", 0.5921, 0.3716, 0.2898], ["P", "2a", 0.0925, 0.3922, 0.6085], ["P", "2a", 0.3925, 0.1583, 0.9847], ["P", "2a", 0.4159, 0.1509, 0.7834], ["P", "2a", 0.7605, 0.3452, 0.6195], ["P", "2a", 0.8054, 0.0494, 0.1858], ["O", "2a", 0.1995, 0.4558, 0.1983], ["O", "2a", 0.2351, 0.2231, 0.6462], ["O", "2a", 0.2956, 0.0124, 0.4787], ["O", "2a", 0.3295, 0.2115, 0.8532], ["O", "2a", 0.3606, 0.3244, 0.0329], ["O", "2a", 0.4232, 0.05, 0.2773], ["O", "2a", 0.5795, 0.3593, 0.4898], ["O", "2a", 0.5894, 0.2655, 0.8285], ["O", "2a", 0.6208, 0.1237, 0.0552], ["O", "2a", 0.7575, 0.1629, 0.6805], ["O", "2a", 0.8114, 0.1241, 0.2875], ["O", "2a", 0.816, 0.495, 0.7075], ["O", "2a", 0.9383, 0.2986, 0.6177], ["O", "2a", 0.9781, 0.0822, 0.1911], ["O", "2a", 0.9944, 0.4329, 0.4772]], "relaxed_in": "r²SCAN", "starting_structure": "a measured one from the Crystallography Open Database", "before_relaxation": {"space_group": "Pc", "cell": {"a": 8.681, "b": 7.312, "c": 13.837, "beta": 128.5}, "sites": [["Rb", "2a", 0, 0.1419, 0], ["Ba", "2a", 0.1846, 0.3415, 0.3802], ["Ba", "2a", 0.5922, 0.3731, 0.2901], ["P", "2a", 0.092, 0.395, 0.6084], ["P", "2a", 0.3895, 0.158, 0.984], ["P", "2a", 0.4145, 0.1497, 0.7819], ["P", "2a", 0.761, 0.3446, 0.6209], ["P", "2a", 0.8058, 0.0506, 0.1867], ["O", "2a", 0.1997, 0.4541, 0.1991], ["O", "2a", 0.2359, 0.2261, 0.6442], ["O", "2a", 0.291, 0.0118, 0.4781], ["O", "2a", 0.3274, 0.2117, 0.851], ["O", "2a", 0.3575, 0.3255, 0.0327], ["O", "2a", 0.4195, 0.0506, 0.2748], ["O", "2a", 0.5796, 0.3578, 0.4915], ["O", "2a", 0.5911, 0.2612, 0.8286], ["O", "2a", 0.6195, 0.1222, 0.0555], ["O", "2a", 0.7635, 0.1626, 0.6838], ["O", "2a", 0.8168, 0.1234, 0.2912], ["O", "2a", 0.8184, 0.4955, 0.7093], ["O", "2a", 0.9381, 0.2991, 0.6175], ["O", "2a", 0.9764, 0.0848, 0.1891], ["O", "2a", 0.9928, 0.4389, 0.4768]]}}, "measured": ["Measured at 173 K: a = 8.681 Å, b = 7.312 Å, c = 13.837 Å and β = 128.50° (Zhao et al., Journal of the American Chemical Society, 2014; COD 4121993). The relaxed volume is 2.2% larger. In the measured cell, the relaxed fractional coordinates put every atom within 0.05 Å of its measured place."], "notes_on_the_results": {"notes": ["Relaxed RbBa₂P₅O₁₅: space group Pc, 46 atoms in the primitive cell, 15.27 Å³ per atom, 3.57 g/cm³", "Neighbours: Rb has 10 O at 2.83 to 3.56 Å [2 more O at 3.82 to 3.84 Å]. Ba1 and Ba2 have 8 O at 2.65 to 3.09 Å [more O from 3.58 Å]. P1, P2, P3, P4 and P5 have 4 O at 1.48 to 1.64 Å. O1, O5 and O15 have 1 P at 1.49 to 1.50 Å, 2 Ba at 2.74 to 2.99 Å and 1 Rb at 3.14 to 3.18 Å. O2 and O10 have 2 P at 1.60 to 1.64 Å (129 to 139° apart) and 1 Rb at 3.22 to 3.56 Å. O3, O8 and O14 have 1 P at 1.48 to 1.49 Å, 1 Ba at 2.65 to 2.80 Å and 1 Rb at 2.83 to 3.00 Å. O4, O9 and O13 have 2 P at 1.59 to 1.62 Å (132 to 142° apart). O6 has 1 P at 1.48 Å, 1 Ba at 2.73 Å and 1 Rb at 3.36 Å. O7 and O12 have 1 P at 1.49 Å and 2 Ba at 2.78 to 2.98 Å. O11 has 1 P at 1.49 Å, 2 Ba at 2.66 and 3.09 Å and 1 Rb at 3.04 Å. The shortest Ba–P distance is 3.41 Å and Rb–P 3.57 Å.", "Formation energy: −2.629 eV per atom, from bcc Rb (space group Im-3m), bcc Ba (space group Im-3m), black P (space group Cmce; measured enthalpies usually start from red P or else from white P, which lies higher) and O₂ molecules.", "Magnetism: no moments survive from a start with parallel spins.", "Band gap (r²SCAN): 5.94 eV, indirect, from the zone-boundary point k = (0.5, 0.5, 0) to Γ. The least direct gap is 5.98 eV, at Γ. Here k is in the reciprocal axes of the conventional cell."]}, "run_times": {"this_calculation": ["The learned potential PET-MAD, first guess at the structure, which DFT may not use (46 atoms): 21 s on 4 vCPUs (AMD EPYC).", "ABINIT, r²SCAN single point, 2 runs (46 atoms): 16 min (8 k-points, spin-polarised, light settings) and 26 min (36 k-points) on 16 vCPUs (AMD EPYC).", "The learned potential PET-OMat, finite-difference Hessian to precondition DFT's relaxation (46 atoms): 24 s on 4 vCPUs (AMD EPYC).", "ABINIT, r²SCAN relaxation (46 atoms, 8 k-points, 5 steps): 65 min on 16 vCPUs (AMD EPYC).", "ABINIT, r²SCAN single point with band energies (46 atoms, 18 k-points, bands at 81 k-points): 37 min on 16 vCPUs (AMD EPYC).", "Together these used 39 vCPU-hours."]}}